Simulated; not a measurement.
{"material": "amorphous Fe₆₀B₃₂Y₈", "nominal_atomic_percent": {"B": 32.0, "Fe": 60.0, "Y": 8.0}, "how_its_cells_were_made": "The learned potential PET-OMat-S 1.0 cooled 4 melts of about 100 atoms (starting temperature 2800 to 3200 K) at 78 to 88 K/ps, with its pressure corrected to DFT's, to 45% of their starting temperature, and then to 300 K in a few ps. VASP, in r²SCAN at one k-point, with collinear spin from a ferromagnetic start, then relaxed each glass's atoms and volume at 0 K. So fast a quench leaves more disorder than a real glass has, and the composition may really crystallise or unmix.", "cell": "Number 3 of 4. One cell's values scatter about the glass's.", "atoms_in_the_cell": {"B": 32, "Fe": 60, "Y": 8}, "structure": {"method": "A learned potential's quench, relaxed in r²SCAN by VASP.", "cubic_cell_side_angstrom": 10.378, "positions_angstrom": {"B": [[3.11, 5.18, 9.7], [8.0, 5.95, 6.13], [0.82, 1.12, 6.51], [0.02, 9.92, 3.36], [6.57, 5.64, 7.13], [3.3, 4.33, 3.48], [5.93, 7.76, 1.43], [3.45, 6.96, 6.01], [5.3, 8.3, 10.21], [0.52, 6.42, 4.57], [8.66, 10.0, 3.32], [8.75, 4.38, 5.6], [5.39, 1.23, 1.57], [1.79, 6.98, 1.62], [3.56, 9.31, 2.84], [10.34, 2.75, 3.03], [10.22, 7.55, 7.68], [2.38, 0.3, 6.47], [6.16, 3.93, 7.46], [4.56, 8.02, 5.23], [6.22, 2.7, 4.31], [9.96, 3.43, 8.53], [7.14, 9.34, 3.92], [8.58, 2.39, 8.14], [8.73, 6.99, 9.83], [2.27, 0.64, 0.24], [10.3, 2.88, 1.3], [1.13, 6.32, 7.73], [6.67, 1.99, 2.79], [1.87, 9.83, 3.22], [4.42, 7.9, 8.76], [1.65, 6.03, 9.32]], "Fe": [[9.83, 1.25, 4.59], [2.23, 5.36, 5.46], [3.56, 9.02, 7.09], [5.31, 7.22, 6.98], [8.5, 0.75, 10.13], [2.1, 9.06, 1.28], [8.01, 7.04, 7.92], [5.44, 8.43, 3.42], [8.35, 3.21, 3.92], [7.46, 8.36, 0.21], [0.53, 9.63, 7.34], [3.49, 5.01, 1.43], [9.94, 5.59, 8.98], [4.48, 4.92, 6.89], [9.14, 8.96, 8.89], [1.21, 4.42, 0.14], [4.52, 2.83, 2.65], [5.17, 0.67, 3.66], [6.77, 2.55, 8.85], [7.52, 2.52, 6.29], [4.86, 9.58, 1.33], [0.91, 2.14, 10.1], [7.85, 7.84, 2.67], [10.07, 5.81, 6.41], [1.84, 3.31, 2.13], [1.77, 8.29, 8.79], [6.63, 7.12, 4.96], [8.76, 1.63, 2.16], [3.19, 7.2, 10.34], [9.48, 9.4, 1.4], [7.4, 0.86, 4.58], [3.54, 9.86, 4.86], [10.16, 1.27, 8.27], [8.89, 3.2, 10.19], [9.91, 2.84, 6.44], [1.41, 7.63, 6.19], [6.67, 4.51, 5.39], [6.06, 0.43, 9.92], [6.25, 8.96, 8.32], [7.81, 0.37, 7.58], [2.22, 0.77, 8.44], [3.25, 0.85, 2.0], [0.2, 4.21, 4.48], [7.06, 10.33, 1.96], [8.78, 5.96, 4.2], [0.37, 7.49, 0.15], [3.97, 7.2, 2.08], [1.84, 5.64, 3.08], [3.16, 6.48, 7.96], [4.34, 6.01, 4.35], [4.52, 3.67, 4.94], [0.3, 7.86, 3.02], [0.61, 10.07, 9.98], [1.14, 9.81, 5.08], [6.05, 9.43, 5.79], [2.57, 7.76, 4.04], [6.8, 2.59, 0.81], [3.73, 9.77, 9.64], [0.79, 0.96, 1.89], [8.23, 4.42, 7.69]], "Y": [[9.51, 5.38, 1.67], [2.23, 2.12, 4.56], [5.93, 5.71, 9.63], [1.95, 3.68, 7.69], [8.99, 8.6, 5.57], [3.99, 2.65, 10.13], [4.89, 1.39, 6.92], [6.3, 5.11, 2.61]]}}, "density": {"method": "The volume that VASP's r²SCAN gave after the learned potential's quench.", "known_error": "Against 31 measured amorphous metals it was 3% high on average, and its root-mean-square error in a change was 9%.", "g_per_cm3": 6.55}}